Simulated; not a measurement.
{"formula": "CsK2RuCl8", "space_group": "P2/m", "property": "orbital make-up of the electronic states", "method": {"name": "r²SCAN+rVV10, with Löwdin's projections of the states", "program": "our DFT code", "known_error": "In our tests on 61 crystals, our DFT code and VASP agreed within 0.05 eV on a centre and 1 point on a share nine times in ten, but another choice of orbitals often changes a share by 10 to 60% of itself, and typically moves a centre by 0.1 eV, or by 0.3 for an early metal's d and 0.7 for a metal's p."}, "notes": ["Our DFT code projects the states on free atoms' orbitals, made orthogonal by Löwdin's method, and our own script averages over energy, so counts and shares are approximate.", "A shell's centre is the mean energy of the middle 80% of its filled states, over all its element's atoms, and its marks are the means around their 10% and 90% points. Its count includes its share of the bonds, so a formally empty shell has one too.", "Energies are from the Fermi level, and states are counted down to −12 eV, or −17 for Cs 5p, K 3p and Cl 3p. A shell may have gaps between its marks, so its centre is a mean and needn't be a level. Weight in a distant band can pull a mark far out, and the centre too.", "Densities of states are of both spins, and are converged to about 5%, except beside narrow peaks and in dips. Those at the Fermi level are averaged over about 0.1 eV, so beside a steep edge they take in its tail.", "The empty d shells of Cs and K aren't projected on, though those of Ca, Sr and Ba are. So the other atoms' figures take in part of that weight, and can read up to about a fifth higher than they would beside one of those three.", "The rest of the states lies in shells that aren't named, such as most elements' outer s, or in no orbital, as between the atoms. Most metals' empty p shells aren't projected on, so their neighbours' counts and shares take in part of that weight.", "These states are calculated without spin–orbit coupling, which would split Cs 5p.", "The remaining notes are on the crystal's structure and ground state.", "Without a U, r²SCAN+rVV10 can turn an insulating oxide or halide with moments into a metal.", "r²SCAN+rVV10 can give a metal moments that are too large, or that the real one lacks, and can choose the wrong order."], "caution": "The crystal's structure or ground state is in some doubt; see the notes after the results.", "values": {"filled_shells": {"Cs 5p": {"electrons_per_atom": 6.0, "centre_eV": -6.98, "lower_mark_eV": -7.0, "upper_mark_eV": -6.6}, "K 3p": {"electrons_per_atom": 6.0, "centre_eV": -12.27, "lower_mark_eV": -12.3, "upper_mark_eV": -12.2}, "Ru 4d": {"electrons_per_atom": 6.3, "centre_eV": -3.44, "lower_mark_eV": -5.1, "upper_mark_eV": -0.4}, "Cl 3p": {"electrons_per_atom": 5.4, "centre_eV": -2.53, "lower_mark_eV": -4.6, "upper_mark_eV": -1.3}}, "states_at_the_fermi_level_per_eV_per_atom": 0.16, "mean_states_per_eV_per_atom_in_ranges_from_the_fermi_level": {"−1.5 to 0 eV": 0.56, "−0.3 to 0 eV": 0.31, "0 to 0.3 eV": 0.057, "0 to 1.5 eV": 0.17}, "shares_at_the_fermi_level_percent": {"Cl 3p": 53, "Ru 4d": 45, "the rest": 2}, "states_at_the_fermi_level_per_eV_per_atom_of_its_element": {"Ru 4d": 0.84, "Cl 3p": 0.12}}, "structure": {"cell": {"a": 5.591, "b": 6.661, "c": 9.048, "beta": 107.14}, "sites": [["Cs", "1a", 0, 0, 0], ["K", "2n", 0.3475, 0.5, 0.6876], ["Ru", "1c", 0, 0, 0.5], ["Cl", "2m", 0.3501, 0, 0.7219], ["Cl", "2n", 0.2462, 0.5, 0.002], ["Cl", "4o", 0.1717, 0.2469, 0.3798]], "relaxed_in": "r²SCAN+rVV10", "starting_structure": "a calculated one from the Alexandria database"}, "ground_state": {"method": "r²SCAN+rVV10", "program": "our DFT code", "energy_above_hull_meV_per_atom": 50, "magnetic_order": "ferrimagnetic", "kind_of_order_is_decided_in_this_method": false}, "notes_on_the_results": {"notes": ["Within 1.5 eV of the Fermi level the density of states, per eV and atom and averaged over about 0.1 eV, is highest (2.11) at the lower end of that range. Within 1.5 eV of the Fermi level it is lowest (0.000) at +1.45 eV.", "The remaining notes are on the crystal's structure and ground state.", "The ground state leaves out spin–orbit coupling, which is strong on Ru, and can change or remove the moments, and with them the order and any gap."]}, "run_times": {"this_property": ["Our DFT code, r²SCAN+rVV10 single point with density of states, 2 runs (24 atoms, 8×8×8 k-mesh for the density of states, spin-polarised): 6.8 min (100 k-points) and 7.8 min (7×7×7 k-mesh) on 16 vCPUs (Intel Xeon)."]}}